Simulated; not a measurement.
{"formula": "CaSc(BO3)2", "space_group": "R-3", "property": "magnetic ground state among collinear orders", "method": {"name": "r²SCAN", "program": "our DFT code", "known_error": "On oxides and halides that come out as metals without a U in our tests, it told rightly whether a magnet has a net moment or is an antiferromagnet in 25 of 44, and gave moments to 32 of 38 that have no magnetic order. Its competing phases and elements may have used any of our builds. Put on one zero, their energies agreed within 0.13 meV per atom in nine of ten, but about one magnetic run in fifty ended in another state."}, "notes": ["The moments are spins alone, and a site's is that within a sphere whose radius is about 0.4 of its atom's shortest bond.", "r²SCAN can give a metal moments that are too large, or that the real one lacks, and can choose the wrong order."], "caution": "Some of these results are doubtful; see the notes after them.", "values": {"magnetic_order": "ferromagnetic", "kind_of_order_is_decided_in_this_method": false, "net_moment_μB_per_formula_unit": 1.0, "magnetisation_T": 0.1, "site_moments_μB": {"O": 0.11}, "spin_polarisation_at_fermi_level_percent": -100, "whole_band_gap_of_the_insulating_spin_eV": 5.77, "list_of_orders": [{"order": "parallel spins", "energy_meV_per_magnetic_atom": 0}, {"order": "no moments", "energy_meV_per_magnetic_atom": 18.2}]}, "structure": {"cell": {"a": 4.898, "c": 16.322}, "sites": [["Ca", "3a", 0, 0, 0], ["Sc", "3b", 0, 0, 0.5], ["B", "6c", 0, 0, 0.2431], ["O", "18f", 0.0276, 0.2919, 0.244]], "relaxed_in": "r²SCAN", "starting_structure": "a calculated one from the Alexandria database"}, "ground_state": {"method": "r²SCAN", "program": "our DFT code", "energy_above_hull_meV_per_atom": 113}, "repeats": [{"of": "relaxation and ground state", "report": ["VASP relaxed CaSc(BO₃)₂ again in r²SCAN, from our DFT code's structure but with its own starting spins, with VASP's own PAW files and energies of the elements. Our DFT code's values are in brackets.", "It has space group R-3, with a = 4.895 Å (4.898 Å), c = 16.314 Å (16.322 Å), and no atom shifted by more than 0.001 Å within the cell.", "Formation energy: −2.914 eV per atom (−2.910).", "Volume: 11.29 Å³ per atom (11.30).", "Gap: 0.00 eV (0.00).", "Net moment: 1.00 μB per formula unit (1.00).", "Largest site moment: 0.12 μB (0.12).", "Magnetism: undecided, since no order with opposed spins was tried. The results here are for parallel spins, which make it ferromagnetic, with a net moment of 1.00 μB per formula unit (μ₀M = 0.103 T). The moments within atomic spheres, whose radii are about 0.4 of each atom's shortest bond and so grow with it, are O 0.12 μB.", "This is the lowest state found from two collinear starts. On the structure relaxed from parallel spins, rougher runs with fewer k-points give the states these energies in meV per O: parallel, 0; no moments, +18.5. With the full k-points, and relaxed only where that promised a gain, the best other state lies 18.7 meV per O higher."], "run_times": {"this_calculation": ["VASP, r²SCAN single point, 4 runs (10 atoms): from 82 s (50 k-points, spin-polarised, light settings) to 4.3 min (196 k-points, spin-polarised, light settings) on 4 vCPUs, summing to 12 min.", "VASP, r²SCAN single point (10 atoms, 448 k-points, spin-polarised): 3.0 min on 16 vCPUs (AMD EPYC).", "The learned potential PET-OMat, finite-difference Hessian to precondition DFT's relaxation (10 atoms): 7 s on 4 vCPUs (Intel Xeon).", "VASP, r²SCAN relaxation (10 atoms, 196 k-points, spin-polarised, 2 steps): 3.1 min on 16 vCPUs (AMD EPYC).", "VASP, r²SCAN single point with band energies (10 atoms, 448 k-points, bands at 314 k-points, spin-polarised): 5.8 min on 16 vCPUs (Intel Xeon).", "Together these used 4.0 vCPU-hours."]}}], "notes_on_the_results": {"notes": ["By their coarse meshes of k-points, the list's energies can be several meV off.", "The polarisation is averaged over about 0.1 eV, and is negative since it favours the minority spin.", "The magnetic order is undecided, since a rougher run with opposed spins, which are slight within the atomic spheres, ended near or below parallel spins and wasn't followed up. The values are for the lowest of the other states.", "No state is clearly lower than this one, of those found from seven collinear starts. The list's distances and energies, per O, are from rougher runs with fewer k-points, on the structure relaxed from parallel spins. With the full k-points, and relaxed only where that promised a gain, the best other state lies 18.2 meV per O higher. One rougher run, whose opposed spins are slight within the atomic spheres, ended 0.9 meV per O above parallel spins, and isn't counted among the other states. So parallel spins may lead by less or not at all.", "It is a half-metal, with its gap in the majority spin. The crystal's carriers and moments are those of holes in its anions' p bands. A functional without exact exchange spreads such holes too far, and so can a hybrid on the same symmetric structure. A real crystal would probably trap them, on single anions or in bonds between two, and not be a magnetic metal."]}}